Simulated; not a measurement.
{"formula": "FeRuO4", "space_group": "I4_1md", "property": "refractive index and optical absorption", "method": {"name": "r²SCAN+U by independent particles, moved to HSE06's gap, without excitons, local fields, phonons or spin–orbit coupling", "program": "dft", "known_error": "We have no test on magnets, and in our tests on 54 other crystals with direct gaps over 1.2 eV, it missed the refractive index measured below the gap by 3% on average."}, "notes": ["The onsets share the error of HSE06's gap. In our tests on 44 magnetic insulators of 3d metals, HSE06 missed the measured gap, mostly an edge of absorption, by 0.7 eV on average, and was usually too wide.", "Coordinates of k are in the reciprocal axes of the conventional cell.", "The remaining notes are on the crystal's structure and ground state.", "r²SCAN+U can choose the wrong magnetic order, or give one to a crystal that really has none."], "caution": "Some of these results are doubtful; see the notes after them.", "values": {"refractive_index_at_long_wavelengths": 3.06, "electronic_permittivity": 9.35, "refractive_index_at_589_nm": 3.85, "refractive_index_at_589_nm_by_polarisation": {"across c": 3.92, "along c": 3.72}, "birefringence_at_long_wavelengths": 0.009, "birefringence_at_589_nm": 0.201, "abbe_number": null, "onset_of_direct_absorption_at_1_per_μm_eV": 1.83, "onset_above_band_gap_eV": 0.3, "onset_of_direct_absorption_at_10_per_μm_eV": 2.02, "direct_absorption_at_589_nm_per_μm": 12, "efficiency_of_an_ideal_solar_cell_0.5_μm_thick_by_direct_absorption_percent": 23.4}, "structure": {"cell": {"a": 6.468, "c": 6.033}, "sites": [["Fe", "4a", 0, 0, 0], ["Ru", "4a", 0, 0, 0.4877], ["O", "8b", 0, 0.1981, 0.2525], ["O", "8b", 0, 0.1974, 0.7339]], "relaxed_in": "r²SCAN+U (U = 2.5 eV on Fe)", "starting_structure": "a calculated one from the Alexandria database"}, "ground_state": {"method": "r²SCAN+U", "program": "dft", "energy_above_hull_meV_per_atom": 0, "magnetic_order": "antiferromagnetic"}, "notes_on_the_results": {"notes": ["Every transition is moved up by 1.20 eV, which makes the least direct gap 1.53 eV, as in HSE06. That is also its band gap.", "The transition across r²SCAN+U's least direct gap, at the zone-boundary point k = (1, 0, 0), is forbidden or nearly so: its Kane energy 2|p|²/m is under 0.01 eV. No transition at that point up to 3.0 eV higher has a mean Kane energy of 1 eV.", "Direct absorption that is under 1 per μm, but can still matter in a thick piece, begins at the least direct gap of 1.53 eV.", "Some polarisation reaches 1 per μm at 1.79 eV, and at 1.93 eV all of them do, a spread of 0.14 eV. By axis, it is first reached at 1.79 eV across c and 1.93 eV along c.", "Up to 9 eV, the mean ε₂, smoothed, has peaks of 11 at 2.7 eV, 11 at 4.1 eV and 6.9 at 7.4 eV.", "Light of 589 nm lies above the direct gap, so the index there is the real part of a complex one, which we haven't tested and which can change fast with the wavelength. The mean index rises by 0.1020 from 656 to 486 nm, for an Abbe number of 27.9, which doesn't count, since the crystal absorbs at or near those wavelengths.", "Sunlight (AM1.5G) offers 28.1 mA/cm² above the band gap of 1.53 eV, of which a film 500 nm thick on a mirror, with no reflection at its front, absorbs 20.8. With only the radiative loss of a perfect absorber with that gap, a film's efficiency would be 23.4%. That is as uncertain as the absorption near the edge.", "The shift exceeds the gap that it corrects, so the strength of the absorption near the edge is uncertain. Where that absorption is strong, the index is uncertain too, even at long wavelengths. In a magnet one shift for all transitions is crude, and those within an ion's own shell, which colour many such crystals, are missing.", "HSE06 can hold up moments and open a false gap in a compound of a 4d or 5d metal that is really a metal, as many ruthenates and molybdates are.", "The remaining notes are on the crystal's structure and ground state.", "The crystal has moments on Ru, which has no U, and in our tests on such compounds the gap in r²SCAN+U was typically a third of HSE06's.", "The ground state leaves out spin–orbit coupling, which is strong on Ru, and can change or remove the moments, and with them the order and any gap."]}, "run_times": {"this_property": ["HSE06 single point with band energies (12 atoms, 4×4×4 k-mesh, bands at 2 k-points, spin-polarised): 47 s on 16 vCPUs (AMD EPYC).", "r²SCAN+U single point with independent-particle optics (12 atoms, 7×7×7 k-mesh, 51 empty bands, spin-polarised): 17 min on 4 vCPUs (AMD EPYC).", "r²SCAN+U single point with independent-particle optics (12 atoms, 7×7×7 k-mesh, 1 k-point for the optics, 35 empty bands, spin-polarised): 42 s on 16 vCPUs (AMD EPYC).", "Together these used 94 vCPU-minutes."]}}